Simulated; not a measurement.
{"kind": "the pinning of a ferroelectric domain wall by a point defect", "material": "PbTiO₃", "phase": "the tetragonal perovskite (P4mm), whose non-polar parent is cubic", "condition": "on its own relaxed lattice", "wall": "head-to-tail 90° wall on (101)", "defect": "Fe in place of Ti paired with a vacancy of O, with a charge of +1", "site": "at (0.5, 0.5, 0.5) and (0.5, 0.5, 1) of the non-polar parent's cell", "method": "Plane-wave PAW DFT at 0 K, with no applied field and no zero-point energy, in our DFT code, whose builds are named with the runs below. The main method is r²SCAN+rVV10, on whose forces the structures were relaxed. The periodic cell has 260 sites and two walls, and is 37 Å long. Its vectors are held at the clean cell's for each place. The defect repeats every 9.6 Å along the wall, one to 89 Å², and every energy is for that area. A uniform background balances its charge, with no correction. Its images make a charged sheet, whose field can attract a wall that is more polarisable than a domain. One wall was put at 7 places, 1.4 Å apart. At each, the defect began on its own site, wherever the switching had carried that, and its diffusion wasn't searched. Deep in a domain the defect lies 10.7 Å or more from either wall. Each time DFT relaxed it, the learned potential PET-MAD then relaxed 11 shaken copies, and DFT tried the lowest other forms that it found, and those from the wall's other places, if any. These walls slide easily, so each was held in place by one weighted sum of the polar shifts about it, with steps that PET-MAD proposed, and the barriers are read from those seven energies, which makes them lower bounds. At the lowest place the wall was then let go. The values in r²SCAN, PBEsol, LDA and HSE06 are single points on the main method's structures, which tend to agree better than separate relaxations would. In one test such points' barriers in the LDA and HSE06 changed by 15 mJ/m² with the cell's length, which is more than this wall's whole barrier, so those aren't given. Our DFT code's energies are on a shifted 2×2×1 k-mesh, at a cutoff of 540 eV (510 in HSE06). Its search for lower electronic states was on for each of those points, and the defect's were spin-polarised.", "numerical_checks": "For 55 cases in AlN, GaN and ZnO, a cell of 1.5 or 2 times the area, with longer columns, changed 54 bindings by 0.012 eV on average (7% of their mean size, and 0.15 eV at most, though some under 0.04 eV rose by half or more), and one by 0.22 eV, or 46% (GaN's N vacancy with a charge of +3, which took another form in the wider cell). But the barrier through the defect, less the clean wall's, fell in 46 of the 47 that have one, on average by about 100% of its mean size, and in nine enough to change its sign. For three defects in PbTiO₃, at 2.25 times the area, those two changes were 27% and 87%. For six at HfO₂'s Pbca wall, at twice the area, they were 7% and 104%, and for a charged vacancy the second changed sign. At another of HfO₂'s (010) walls three bindings fell by 8 to 38%, most for a charged vacancy that had held the wall partway through a step. So barriers, and such bindings, hold only for the cell that is named. Other walls of fluorites, and the niobates, hadn't been compared so. In 16 cases VASP's bindings on the same structures differed by 4% on average. Three times as many shaken copies changed none of 15 defects in AlN, HfO₂ and PbTiO₃ by over 1 meV, but shakes can miss a lower form altogether. Only fluorites can have had such starts, and the method says if they did. ", "series": ["The head-to-tail 90° wall on (101), in PbTiO₃, on its own relaxed lattice, with a defect at (0.5, 0.5, 0.5) and (0.5, 0.5, 1) of the non-polar parent's cell, in a supercell of 260 sites, changing the defect"], "lab_check": "No measured barrier or binding energy was found, nor any directly measured wall energy, so those are unchecked. The check on walls' widths was missed. In the main method PbTiO₃'s 90° wall has a width 2ξ of 3.5 Å, against 10 to 15 Å imaged at room temperature (65 to 77% less), and its energy of 70 mJ/m² is 40% above an estimate from those images (both as quoted in arXiv:cond-mat/0109257). Its 180° wall on SrTiO₃'s lattice goes from −90% to +90% in 1.4 cells, against 2 to 3 (arXiv:2209.01912). BaTiO₃'s 90° wall couldn't be compared, since its unstrained tetragonal phase is unstable at 0 K. PbTiO₃'s c/a is 1.086 in the main method and 1.167 in plain r²SCAN, against 1.064 at room temperature (2 and 10% more; doi:10.1107/S2052520616005114). Fe paired with an oxygen vacancy pins walls more than Nb does, as the hardening of PZT suggests (PMC5458888).", "doubts": ["Some of these results are doubtful; see the notes after them."], "frame": "The wall lies in the xy plane, with the domain A above it and B below, and a step moves it upwards, so that B grows. From the non-polar parent, A's cations are shifted against its anions towards +x, and B's towards −x, and at a 90° wall both towards +z as well. A row is a line of atoms along x.", "meanings": "The binding energy is how far the lowest of the wall's places lies below the defect deep in the domain that it prefers. It's about zero or negative for a defect that repels the wall. The highest climb is the largest rise from any place to a later one as the wall passes, where steps beyond those calculated are taken to have the clean barrier.", "binding_energy_eV": {"r²SCAN+rVV10": 0.103, "r²SCAN": 0.109, "PBEsol": 0.108, "LDA": 0.097, "HSE06": 0.133}, "energy_deep_in_B_less_that_deep_in_A_eV": {"r²SCAN+rVV10": 0.497, "r²SCAN": 0.504, "PBEsol": 0.426, "LDA": 0.559, "HSE06": 0.59}, "clean_wall's_barrier_eV": {"r²SCAN+rVV10": 0.043, "r²SCAN": 0.047, "PBEsol": 0.047}, "highest_climb_to_pass_the_defect_upwards_and_downwards_eV": {"r²SCAN+rVV10": [0.643, 0.146], "r²SCAN": [0.66, 0.156], "PBEsol": [0.581, 0.155]}, "as_the_wall_passes": {"states": ["defect deep in A", "wall 5.0 Å below the pair's middle", "wall 3.6 Å below the pair's middle", "wall 1.8 Å below the pair's middle", "wall 0.8 Å below the pair's middle", "wall 0.7 Å above the pair's middle", "wall 2.0 Å above the pair's middle", "wall 3.5 Å above the pair's middle", "defect deep in B"], "energies_eV": {"r²SCAN+rVV10": [0.0, 0.005, 0.012, -0.103, -0.038, -0.023, 0.124, 0.297, 0.497], "r²SCAN": [0.0, 0.008, 0.015, -0.109, -0.04, -0.027, 0.123, 0.302, 0.504], "PBEsol": [0.0, 0.003, 0.01, -0.108, -0.052, -0.059, 0.078, 0.244, 0.426], "LDA": [0.0, 0.023, -0.097, 0.001, 0.374, 0.559], "HSE06": [0.0, 0.017, -0.133, 0.384, 0.59]}}, "in_r²SCAN+rVV10": {"clean_wall_energy_mJ_per_m2": 69, "single_domain": {"lattice_Å": {"a": 3.875, "c": 4.21}, "change_of_polarisation_as_the_wall_passes_by_Berry_phases_µC_per_cm2": 142.2}, "deep_in_A": {"Fe in place of Ti": {"distances_to_the_nearest_counter_ions_Å": [1.95, 1.95, 1.96, 1.96, 1.97, 4.33], "Bader_charge": 1.81, "moment_µB": 4.02}, "a vacancy of O": {"distances_of_the_nearest_counter_ions_from_the_empty_site_Å": [2.31, 2.53, 2.82, 2.82, 2.87, 2.87]}, "from_the_first_part_to_the_second_Å": [1.72, 0.0, 1.54], "furthest_move_of_a_host_atom": "Pb, by 0.10 Å"}, "deep_in_B": {"Fe in place of Ti": {"distances_to_the_nearest_counter_ions_Å": [1.84, 1.88, 1.96, 1.96, 2.5, 4.1], "Bader_charge": 1.74, "moment_µB": 3.98}, "a vacancy of O": {"distances_of_the_nearest_counter_ions_from_the_empty_site_Å": [2.16, 2.18, 2.7, 2.7, 3.18, 3.18]}, "from_the_first_part_to_the_second_Å": [1.74, 0.0, 1.31], "furthest_move_of_a_host_atom": "Ti, by 0.24 Å"}, "at_the_lowest_of_the_wall's_places": {"Fe in place of Ti": {"distances_to_the_nearest_counter_ions_Å": [1.9, 1.96, 1.96, 1.96, 2.02, 4.28], "Bader_charge": 1.8, "moment_µB": 4.01}, "a vacancy of O": {"distances_of_the_nearest_counter_ions_from_the_empty_site_Å": [2.22, 2.53, 2.85, 2.85, 2.86, 2.86]}, "from_the_first_part_to_the_second_Å": [1.62, 0.0, 1.51], "furthest_move_of_a_host_atom": "O, by 0.11 Å"}}, "from_the_last_filled_level_to_the_first_empty_one_on_the_k-mesh_deep_in_A_deep_in_B_and_at_the_lowest_place_eV": {"r²SCAN+rVV10": [1.71, 1.94, 1.88], "HSE06": [2.94, 3.02, 3.0], "with_the_walls_and_no_defect": {"r²SCAN+rVV10": 2.36, "HSE06": 3.27}}, "structure_in_r²SCAN+rVV10": {"about": "The atoms within 3.9 Å of the first-named part of the defect at the lowest of the wall's places, in Å from it.", "atoms": ["Fe 0.000 0.000 0.000", "O -1.279 0.000 -1.401", "O 0.144 1.948 0.094", "O 0.144 -1.948 0.094", "O -1.260 0.000 1.499", "O 1.617 0.000 -1.215", "Pb -0.085 -2.008 -2.498", "Pb -0.085 2.009 -2.498", "Pb -2.519 -1.955 0.467", "Pb -2.519 1.955 0.467", "Ti 2.886 0.000 -2.476", "Ti -2.857 0.000 -2.567", "Ti 0.298 -3.831 0.297", "Ti 0.298 3.831 0.297", "Pb 3.313 -1.994 0.380", "Pb 3.313 1.995 0.380"]}, "notes_on_the_results": {"doubts": ["The potential steps by 0.14 V at the wall, and the periodic cell distorts that, which can move this charged defect's energies by about 0.07 eV."]}, "run_times": ["r²SCAN+rVV10 relaxation of the unit cell in our DFT code, with starts or steps proposed by the learned potential PET-MAD, and its Berry phases (5 atoms): 31 s on 8 vCPUs (AMD EPYC).", "r²SCAN+rVV10 relaxations and elastic bands of a clean wall in our DFT code, with starts or steps proposed by the learned potential PET-MAD (65 atoms): 1,743 s on 8 vCPUs (AMD EPYC).", "r²SCAN+rVV10 single points in our DFT code, with a search for lower electronic states (65 atoms): 338 s on 8 vCPUs (AMD EPYC).", "r²SCAN+rVV10 relaxations of the clean wall in the defect's cell, in our DFT code, with starts or steps proposed by the learned potential PET-MAD (260 atoms): 2,021 s on 60 vCPUs (Intel Xeon).", "r²SCAN+rVV10 relaxations of the defect with the wall at one place, in our DFT code, with starts or steps proposed by the learned potential PET-MAD, 10 runs (259 atoms): 351 to 2,377 s each on 32 vCPUs (AMD EPYC).", "r²SCAN+rVV10 relaxations in our DFT code, where the defect's forms at the wall's places differed, from each other's: 4 s on 32 vCPUs (AMD EPYC).", "r²SCAN+rVV10 single points in our DFT code, with a search for lower electronic states, 2 runs (259 to 260 atoms): 850 to 4,845 s each on 32 vCPUs (AMD EPYC).", "r²SCAN single points in our DFT code, with a search for lower electronic states, 2 runs (259 to 260 atoms): 750 to 4,708 s each on 32 vCPUs (AMD EPYC).", "PBEsol single points in our DFT code, with a search for lower electronic states, 2 runs (259 to 260 atoms): 233 to 3,040 s each on 32 vCPUs (AMD EPYC).", "LDA single points in our DFT code, with a search for lower electronic states, 2 runs (259 to 260 atoms): 182 to 2,502 s each on 32 vCPUs (AMD EPYC).", "HSE06 single points in our DFT code, with a search for lower electronic states (260 atoms): 4,630 s on 60 vCPUs (Intel Xeon).", "HSE06 single points in our DFT code, with a search for lower electronic states (259 atoms): 1,077 s on one H100."]}